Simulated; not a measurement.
{"formula": "IrSI", "space_group": "Pmmn", "property": "refractive index and optical absorption", "method": {"name": "r²SCAN+rVV10 by independent particles, moved to HSE06's gap, without excitons, local fields, phonons or spin–orbit coupling", "program": "dft", "known_error": "In our tests on 54 crystals with direct gaps over 1.2 eV, it missed the refractive index measured below the gap by 3% on average, while Abbe numbers were about a quarter too high, and absorption near the edge was often only half the measured."}, "notes": ["The onsets share the error of HSE06's gap. In our tests on nine compounds of Pd, Pt or Ir without moments, none an oxide, fluoride or chloride, HSE06 missed the measured gap by 0.3 eV on average, either way.", "Coordinates of k are in the reciprocal axes of the conventional cell.", "The remaining notes are on the crystal's structure and ground state.", "The ground state's two gaps alone don't show whether spin–orbit coupling has inverted the bands."], "caution": "Some of these results are doubtful; see the notes after them.", "values": {"refractive_index_at_long_wavelengths": 3.4, "electronic_permittivity": 12.0, "refractive_index_at_589_nm": 3.35, "refractive_index_at_589_nm_by_polarisation": {"along a": 3.52, "along b": 3.4, "along c": 3.12}, "birefringence_at_long_wavelengths": 1.508, "birefringence_at_589_nm": 0.4, "abbe_number": null, "onset_of_direct_absorption_at_1_per_μm_eV": 1.07, "onset_above_band_gap_eV": 0.1, "onset_of_direct_absorption_at_10_per_μm_eV": 1.65, "direct_absorption_at_589_nm_per_μm": 28, "efficiency_of_an_ideal_solar_cell_0.5_μm_thick_by_direct_absorption_percent": 28.0}, "structure": {"origin_choice": 2, "cell": {"a": 3.711, "b": 4.594, "c": 8.751}, "sites": [["Ir", "2a", 0.25, 0.25, 0.1161], ["S", "2b", 0.25, 0.75, 0.0535], ["I", "2b", 0.25, 0.75, 0.662]], "relaxed_in": "r²SCAN+rVV10", "starting_structure": "a calculated one from the Alexandria database"}, "ground_state": {"method": "r²SCAN+rVV10", "program": "dft", "energy_above_hull_meV_per_atom": 73, "magnetic_order": "none"}, "notes_on_the_results": {"notes": ["Every transition is moved up by 0.78 eV, which makes the least direct gap 1.07 eV, as in HSE06. The band gap in HSE06 is 0.97 eV, and without phonons nothing is absorbed between the two.", "The transition across r²SCAN+rVV10's least direct gap, at the zone-boundary point k = (0, 0, 0.5), is allowed: its Kane energy 2|p|²/m is 1.38 eV, as a mean over polarisations (0.00 along a, 4.2 along b and 0.00 along c).", "Some polarisation reaches 1 per μm at 1.07 eV, and at 2.10 eV all of them do, a spread of 1.04 eV. By axis, it is first reached at 1.98 eV along a, 1.07 eV along b and 2.10 eV along c.", "Up to 8 eV, the mean ε₂, smoothed by 0.1 eV, has peaks of 12 at 1.9 eV, 11 at 4.1 eV and 7.8 at 7.4 eV.", "Light of 589 nm lies above the direct gap, so the index there is the real part of a complex one, which we haven't tested and which can change fast with the wavelength. The mean index doesn't rise from 656 nm to 486, where it is 3.88 and 3.29, so it has no Abbe number.", "The mean indices, the absorption, its onsets and the efficiency are from n and k averaged over the three principal polarisations, whose permittivities are the eigenvalues of the complex tensor. The electronic permittivity is the mean of those eigenvalues in the static limit, and so needn't be the mean index squared. At 589 nm the three polarisations have indices of 3.12, 3.40 and 3.52, and coefficients 4πk/λ of 1.0, 82 and 1.6 per μm. Where the polarisations differ much, a real film or powder can be far from their mean, depending on its grains' size and orientation. Strong transitions at lower photon energies push at least one polarisation's ε₁ near or below zero there. Local fields and those transitions' lifetimes would move and weaken that resonance, so the values at this wavelength are only rough.", "Sunlight (AM1.5G) offers 49.9 mA/cm² above the band gap of 0.97 eV, of which a film 500 nm thick on a mirror, with no reflection at its front, absorbs 44.7 by direct transitions. With only the radiative loss of a perfect absorber with that gap, a film's efficiency would be 28.0%. That is as uncertain as the absorption near the edge.", "The shift exceeds the gap that it corrects, so the strength of the absorption near the edge is uncertain. Local fields would lower the index and the absorption most for light polarised perpendicular to its layers. In our tests on four layered semiconductors, that index less the one within the layers was 0.2 to 0.6 too high, so a large birefringence may be half the real one, and a small one many times too small or of the wrong sign. If p, d or f levels of Ir and I form a band edge, spin–orbit coupling mixes them, which can shrink the spread between polarisations.", "Spin–orbit coupling, which is left out, widens the least direct gap by 0.07 eV, and may move the onsets by as much.", "The remaining notes are on the crystal's structure and ground state.", "In r²SCAN+rVV10, a gap as narrow as this crystal's is often half the real one, or less."]}, "run_times": {"this_property": ["HSE06 single point with band energies (6 atoms, 108 k-points, bands at 4 k-points): 23 s on 16 vCPUs (Intel Xeon).", "HSE06 single point (6 atoms, 108 k-points): 12 s on 16 vCPUs (Intel Xeon).", "r²SCAN+rVV10 single point with independent-particle optics (6 atoms, 210 k-points, 105-point k-mesh for the optics, 78 bands, k·p interpolation between the k-points): 48 s on 4 vCPUs (Intel Xeon).", "r²SCAN+rVV10 single point with independent-particle optics (6 atoms, 210 k-points, 1 k-point for the optics, 19 empty bands): 24 s on 4 vCPUs (Intel Xeon).", "Together these used 14 vCPU-minutes."]}}